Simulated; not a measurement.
{"formula": "KMoCl6", "space_group": "Cm", "property": "magnetic ordering temperature, exchange couplings and magnons", "method": {"name": "r²SCAN+U+rVV10 (U = 2.7 eV on Mo) fit to collinear orders' energies, with a classical Monte Carlo", "program": "The DFT code and UppASD 6.0.2", "known_error": "On oxides and fluorides with a U it was mostly too low, and came within a quarter of the measured ordering temperature for 7 of 9 in our first test but only 1 of 11 in a second, where it gave 0.1 to 2 times the measured one, and it was far too high for a ferromagnetic iodide."}, "notes": ["These values belong to the calculated collinear order, which may well not be the real one, and another order would have others.", "The couplings are from the energies of collinear orders, with the relaxed crystal held. 17 runs were made, in cells of up to 32 atoms. The k-meshes have 24 to 48 points.", "The Curie–Weiss temperature is much rougher than an ordering temperature, and can have the wrong sign where couplings compete.", "A coupling's neighbours are the number of such pairs that an atom of its first site has, on average.", "With the same couplings, quantum spins S would have mean-field and Curie–Weiss temperatures (S + 1)/S times as large as these classical ones.", "With a U the couplings and magnons may still be too strong. Classical spins order too low, which can hide that in the temperature.", "The remaining notes are on the crystal's structure and ground state.", "r²SCAN+U+rVV10 can choose the wrong magnetic order, or give one to a crystal that really has none.", "With a U, an order of the d orbitals can distort a crystal far more than it really does."], "caution": "Some of these results are doubtful; see the notes after them.", "structure": {"cell": {"a": 10.923, "b": 7.31, "c": 7.65, "beta": 132.63}, "sites": [["K", "2a", 0, 0, 0], ["Mo", "2a", 0.2377, 0, 0.7137], ["Cl", "2a", 0.5211, 0, 0.0271], ["Cl", "2a", 0.9553, 0, 0.4022], ["Cl", "4b", 0.2114, 0.2292, 0.9049], ["Cl", "4b", 0.2658, 0.2283, 0.524]], "relaxed_in": "r²SCAN+U+rVV10 (U = 2.7 eV on Mo)", "starting_structure": "a calculated one, made by putting other elements into a structure from the Materials Project or the Crystallography Open Database and relaxing it with the learned potential PET-OMat"}, "values": {"neel_temperature_K": null, "mean_field_temperature_K": null, "curie_weiss_temperature_K": -3.9, "model_keeps_the_order": null, "magnon_bandwidth_meV": null, "mean_spins_with_what_they_induce_μB": {"Mo": 1.0}, "chief_couplings": [{"pair": "Mo–Mo", "distance_Å": 6.57, "neighbours": 2, "spins": "opposed", "J_meV": 0.03}, {"pair": "Mo–Mo", "distance_Å": 6.57, "neighbours": 2, "spins": "parallel", "J_meV": 0.02}, {"pair": "Mo–Mo", "distance_Å": 6.72, "neighbours": 4, "spins": "half opposed", "J_meV": 0.03}, {"pair": "Mo–Mo", "distance_Å": 7.31, "neighbours": 2, "spins": "opposed", "J_meV": -0.45}, {"pair": "Mo–Mo", "distance_Å": 7.65, "neighbours": 2, "spins": "opposed", "J_meV": -0.17}]}, "ground_state": {"method": "r²SCAN+U+rVV10", "program": "dft", "energy_above_hull_meV_per_atom": 30, "magnetic_order": "antiferromagnetic"}, "notes_on_the_results": {"notes": ["They are fitted to E = −Σ J e·e over pairs of unit vectors, so a positive J favours parallel spins. There are 7 couplings, out to 8.0 Å, which take in those of longer bonds. Of the couplings, 1 is too small to tell from none, and taken as none. The fit misses the energies by 0.01 meV per spin, where those energies span 1.3 meV per spin.", "All of one atom's couplings add up to: Mo +1.21 meV. In such a sum each counts as positive where it favours this order. In the model, parallel spins lie 1.1 meV per spin above this order, with the structure held.", "Cooled in UppASD, the model ends in another collinear order, 0.01 meV per spin below this order. That gain is 1.3% of the cooled state's energy. In that state the Mo–Mo pairs at 6.72 Å that are opposed in this order have a mean cosine of +1.00, and the Mo–Mo pairs at 6.72 Å that are parallel in this order have a mean cosine of −1.00. The gain is under twice what the fit misses its own energies by, so it doesn't show which state is really lower.", "In a classical Monte Carlo (UppASD) the cooled state orders at 2.2 K, against 4.8 K in mean field. Since that state isn't the collinear order that was calculated, neither of its temperatures is given as a value. In one direction its order has next to no stiffness, since its layers or chains are hardly coupled or since couplings cancel, and a lone layer or chain of such spins never quite orders. So the Monte Carlo's figure is only an estimate: the temperature at which the order spreads across the finite sample that was simulated, or across one of its layers. Whether and where the real crystal orders would depend on its anisotropy and on quantum fluctuations, which are left out.", "The remaining notes are on the crystal's structure and ground state.", "The crystal's relaxation began in space group F-43m with 8 atoms in the primitive cell, and didn't keep that symmetry.", "Another structure of this formula, one built by analogy with a form of KMoBr₆, in space group C2/c, lies 15 meV per atom below the crystal.", "The gap in r²SCAN+U+rVV10 may be too narrow, but a U on Mo or W can also open a gap in a crystal that is really a metal."]}, "run_times": {"this_property": ["r²SCAN+U+rVV10 single point, 17 runs (spin-polarised): from 21 s (32 atoms, 24 k-points) to 1.7 min (32 atoms, 36 k-points) on 16 vCPUs, summing to 14 min.", "UppASD, classical Heisenberg Monte Carlo temperature scan with the model's ground state (2 spins and 12 couplings per cell, supercells of some thousands of spins): 28 s on 16 vCPUs (Intel Xeon).", "Together these used 3.7 vCPU-hours."]}}